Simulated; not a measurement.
{"formula": "Y4MgCu5", "space_group": "P4/mmm", "property": "optical response and colour of a metal", "method": {"name": "r²SCAN", "program": "dft", "known_error": "In our tests on 21 metals, its reflectance near 633 nm missed the measured one by 4 percentage points in the median, but by 19 to 28 in copper, TiN and AuAl₂, and in an earlier test by 38 in VN."}, "notes": ["The spectrum is that of independent particles, without local fields or spin–orbit coupling. The free electrons' damping isn't calculated, but taken as 0.1 eV. The transitions between bands are smeared by 0.1 eV, and their lifetimes, which would smooth peaks and dips, are left out.", "A reflectance is a flat surface's at normal incidence, and the colour is that of its mirror reflection in daylight. They and ε are means over polarisations. The film is free-standing and has that mean ε, and the sunlight is AM1.5G. The sphere is far smaller than the wavelength, and a value for a range is a mean over photon energy.", "r²SCAN puts the filled d bands of Cu too high, so any transitions from them begin too low, in a true metal by some tenths of an eV.", "The lowest plasmon is taken as the first energy at which ε₁ rises through zero with an ε₂ under 2, or under 5 if that zero is sharp. The strongest peak of energy loss can lie far higher. Over 8 eV ε₁ often grazes zero, so the plasmon can be many eV wide, and another zero could have counted. Its energy hasn't been tested against measurement."], "structure": {"cell": {"a": 3.412, "c": 16.98}, "sites": [["Y", "2g", 0, 0, 0.1899], ["Y", "2g", 0, 0, 0.3964], ["Mg", "1a", 0, 0, 0], ["Cu", "1d", 0.5, 0.5, 0.5], ["Cu", "2h", 0.5, 0.5, 0.0841], ["Cu", "2h", 0.5, 0.5, 0.2932]], "relaxed_in": "r²SCAN", "starting_structure": "a calculated one from the Alexandria database"}, "values": {"unscreened_plasma_energy_of_free_electrons_eV": 4.67, "least_unscreened_plasma_energy_over_polarisations_eV": 4.2, "polarisation_of_plasmon_and_onset": "across c", "lowest_plasmon_eV": 12.12, "interband_onset_eV": null, "reflectance_percent": {"450 nm": 41, "550 nm": 50, "633 nm": 57, "650 nm": 58}, "permittivity_at_633_nm": {"ε1": -5.6, "ε2": 9.9}, "interband_ε2": {"0.5 eV": 86, "0.75 eV": 45, "1 eV": 26, "1.25 eV": 18, "1.5 eV": 12, "2 eV": 9.5, "3 eV": 7.2, "5 eV": 6.6}, "plasmonic_quality_−ε1/ε2_at_633_nm": 0.57, "colour_CIELAB": {"L*": 77, "a*": 1, "b*": 10, "C*": 10}, "sunlight_absorbed_by_an_opaque_piece_percent": 36, "daylight_through_a_10_nm_film_percent": 42, "width_of_hyperbolic_range_eV": 0.0, "absorption_of_a_small_sphere_in_water_um2_per_um3": {"400 to 700 nm": 29, "700 to 1350 nm": 5.9}, "mean_interband_ε2_from_800_to_2500_nm": 33}, "ground_state": {"method": "r²SCAN", "program": "dft", "energy_above_hull_meV_per_atom": 69, "magnetic_order": "none"}, "notes_on_the_results": {"notes": ["The free electrons' plasma energy is 4.67 eV (4.9 across c and 4.2 along c). The plasmon is given for light polarised across c, where the crystal conducts best. That polarisation's ε₁ first rises through zero at 3.06 eV, but with an ε₂ of 7.3 that is too damped to count as a plasmon. The lowest zero that is sharp, or has little loss, is the plasmon at 12.12 eV.", "Up to 8 eV, the mean ε₂ of the transitions between bands has a local peak of 9.8 at 4.4 eV. For light polarised across c, the ε₂ of the transitions between bands is already over 1 at 0.3 eV, the lowest energy that is looked at, so no onset is given. A clear window, in which it stays under 1 just above the plasmon, is looked for only where the plasmon lies under 5 eV.", "The absorption of a small sphere of it in water has no strong, clear peak between 0.5 and 5 eV, but rises to 78 μm² per μm³ by 5 eV. The sphere's plasmon needs ε₁ near −3.5 and a small ε₂.", "From 4.29 eV to 4.36 eV, ε₁ is negative for one polarisation and positive for another, and that is the widest of several such stretches. But to count as hyperbolic it has to be larger in size than ε₂ in both, and no such range is 0.05 eV wide. Within that stretch it comes nearest at 4.33 eV, where ε is −0.27 + 10i across c and 0.22 + 8.9i along c."]}, "run_times": {"this_property": ["r²SCAN single point with independent-particle optics (10 atoms, 324 k-points, 162-point k-mesh for the optics, 155 bands, k·p interpolation between the k-points): 83 s on 4 vCPUs (AMD EPYC)."]}}